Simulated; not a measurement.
{"title": "Co-reactant's ligand exchange, on α-cristobalite SiO₂(101) with 4.9 single silanols per nm²: first SiH₃Me binds at O–H and loses H as H₂; and in this step H₂O replaces the grafted group's H with OH, releasing H₂", "sort": "co-reactant's ligand exchange", "process": "Steps of this sort occur in a co-reactant's half-cycle of atomic layer deposition. These molecules and this surface are one of many combinations that were calculated for comparison, and need not be a working process.", "equation": "O–SiH₂Me* + H₂O → O–SiHMe(OH)* + H₂", "notation": "A star marks what is bound to the surface. The atoms before a grafted atom count the surface's hydrogens that its ligands have taken, and it may be bonded to more. Me is methyl.", "surface": "α-cristobalite SiO₂(101) with 4.9 single silanols per nm², carrying the product of O–H* + SiH₃Me → O–SiH₂Me* + H₂. Its Si atom is bonded to one O of the face's own", "molecules": ["SiH₃Me, methylsilane", "H₂O, water", "H₂, hydrogen"], "series": [{"series": "on several surfaces: first SiH₃Me binds at X–H and loses H as H₂; and in this step H₂O replaces the grafted group's H with OH, releasing H₂", "what_changes": "the surface", "here": "α-cristobalite SiO₂(101) with 4.9 single silanols per nm²"}, {"series": "on α-cristobalite SiO₂(101) with 4.9 single silanols per nm²: first SiMeL₃ binds at O–H and loses L as HL; and in this step H₂O replaces the grafted group's L with OH, releasing HL", "what_changes": "the ligand L", "here": "H"}, {"series": "on α-cristobalite SiO₂(101) with 4.9 single silanols per nm²: first a precursor of Si binds at O–H and loses H as H₂; and in this step H₂O replaces the grafted group's H with OH, releasing H₂", "what_changes": "the rest of the precursor", "here": "SiH₃Me"}, {"series": "on α-cristobalite SiO₂(101) with 4.9 single silanols per nm²: first SiH₃Me binds at O–H and loses H as H₂; and in this step H₂O replaces the grafted group's L with OH, releasing HL", "what_changes": "which ligand L reacts", "here": "H"}, {"series": "on α-cristobalite SiO₂(101) with 4.9 single silanols per nm²: first SiH₃Me binds at O–H and loses H as H₂; and in this step HY replaces the grafted group's H with Y, releasing H₂", "what_changes": "the molecule HY", "here": "H₂O"}, {"series": "on α-cristobalite SiO₂(101) with 4.9 single silanols per nm²: first SiH₃Me binds at O–H and loses H as H₂; and in this step H₂O replaces the grafted group's H with OH, releasing H₂, with or without a helper, whose own adsorption counts in energies from the gas", "what_changes": "the helping molecule", "here": "none"}], "method": {"slab": "The slab was cut from the bulk crystal, with two sheets of tetrahedra. Its lowest layers are held at the bulk's places, and their cut bonds are capped with H. Its top was annealed with the learned potential PET-MAD-S 1.6, and r²SCAN+rVV10 then chose among several forms. The cell has r²SCAN+rVV10's own lattice constants. For this record DFT relaxed all but the 40 held atoms of the slab's 118 (Si₃₃CH₂₀O₆₄), in a periodic cell of 12.86 by 12.86 Å at 99° (1.63 nm²) that is 25 Å high. Any DFT that went into making the slab beforehand, as for its lattice constants, was done in our DFT code, another plane-wave PAW code.", "dft": "Plane-wave PAW DFT in VASP 6.6.1, with a cutoff of 500 eV, the Γ point alone, Gaussian smearing of 0.01 eV and a dipole correction. Each gas is one molecule in a box, at the same cutoff. The PAW datasets are VASP's C_GW_new, H_GW, O_GW_new and Si, whose projectors are applied in real space on slabs. Structures were converged on r²SCAN+rVV10's own forces, to 0.03 eV/Å unless a doubt says otherwise, by our optimiser, in which a learned potential only chooses the next point. Each energy is then a single point from a fresh start, with its total moment held at a whole number. Where a closed shell on a slab had orbitals that polarise easily, or a narrow gap, a start with opposed moments was tried too, and a triplet if that won, if the gap was narrow or, in r²SCAN+rVV10, if one atom had filled and empty levels close together. A molecule with a small gap was tried at other total moments. Other methods began from r²SCAN+rVV10's moments, and on a slab kept an open shell's total. The lowest state is given, and that search can miss a lower one. The values in HSE06-D3(BJ), rev-vdW-DF2 and RPBE are such single points on r²SCAN+rVV10's structures, and not those methods' own minima or saddles. RPBE has no dispersion term, so can put a state that dispersion binds, as it does a large adsorbed molecule, far too high. Short launches in RPBE start each run, seed its spins, and print the charges of r²SCAN+rVV10's orbitals, which they then hold still. Their energies and forces, of which VASP can warn, aren't used.", "search": "Paths were searched with the potential PET-MAD (PET-MAD-S 1.6, learned from r²SCAN without spin), with D3(BJ) added. From 6 choices of reacting atoms it relaxed 211 poses with the bonds half made, tried to climb from 32 of them to saddles, and drove the bonds from 20 other starts, and found 52 paths, repeats included. The choices were of these sorts: at the grafted Si, with the molecule's hydrogen going straight to the H; at the grafted Si, with the molecule's proton passed on by an OH bonded to one Si. A second learned potential made 179 further searches for saddles and relaxed 200 poses of the adsorbed gas. The path that is given began as the second potential's proposal. 10 of the lowest paths were then tried in DFT. The record gives one that runs downhill from the gas if there is one, and otherwise the lowest, preferring those without side reactions. Each saddle has a negative curvature in DFT, and was followed down on both sides. A lower path, or another reaction altogether, may exist. Any barrier between the gas and the path's start wasn't searched for in DFT.", "clusters": "A value “on a cluster” is the slab's in HSE06-D3(BJ), plus the named method's less HSE06-D3(BJ)'s on CH12O3Si2, which is cut from each structure around the reacting atoms, with H on its 4 cut bonds. A gas is its own cluster. Those runs are PySCF's, all-electron and scalar-relativistic (X2C), with density fitting and no counterpoise correction. The functionals are in x2c-TZVPPall with added diffuse functions, and the VV10 and rVV10 terms are evaluated on densities that were converged without them. CCSD(T) is on restricted Hartree–Fock orbitals in x2c-TZVPPall, with a frozen core, and without the empty natural orbitals that MP2 and HSE06 hardly fill. MP2 adds those orbitals and the step to x2c-QZVPPall with diffuse functions, without extrapolating. Whatever the cluster leaves out, such as most of a molecule's binding by dispersion, stays the hybrid's. As a test of the cut, the change from r²SCAN+rVV10 to HSE06-D3(BJ) in the barrier differs by 0.03 eV between cluster and slab, or 2% of that value. In six other cases, ωB97M-V's values on a cluster lay a mean 0.07 eV (6%) from its values on the whole slab in our DFT code, mostly binding more, and 0.19 eV (25%) for one adsorption.", "zero_point_terms": "They are harmonic, from the vibrations of 14 atoms at and around the reacting bonds, with all the others held. Each is for r²SCAN+rVV10's own states, and needn't suit a method whose value is between others. DFT's are from central differences of 0.03 Å, which soften the turning of an X–H, so that a free H₂'s or HF's reads up to about 200i cm⁻¹. "}, "known_errors": ["This sort of step missed our check against measurements. Against 4 measured apparent activation energies, of silanes with silica's OH and of water with Al–CH₃, with zero-point terms added, r²SCAN+rVV10 was off by 0.27 eV on average (31% of their mean size), and too low in 2. On the same structures the error was 0.26 eV (30%) in HSE06-D3(BJ), 0.28 eV (33%) in rev-vdW-DF2, 0.48 eV (56%) in RPBE. Of 5 differences over 0.3 eV between those cases, r²SCAN+rVV10 had the right sign in 3, and was off by 0.45 eV (55%) on average. One reference was measured in supercritical CO₂, and one is our slope through two measured rates. No barrier of a metal precursor, or on a nitride, was checked. As a rough test of energies, one molecule's ligand exchanges in r²SCAN+rVV10 released this share of a whole cycle's measured heat, which includes the film's condensation: 72% for Al₂O₃. These checks, and any counts of repeated searches, are from calculations in our DFT code, another code. On our DFT code's structures for 81 cases, VASP's barriers and energies differed from that code's by a mean 0.016 eV in r²SCAN+rVV10 (1.4% of their mean size), by 0.009 eV or less in HSE06-D3(BJ) and RPBE (under 1%), and by 0.031 eV in rev-vdW-DF2 (3%). In the 38 quickest of 64 cases that were repeated whole, r²SCAN+rVV10's values differed by a median 0.013 eV (1%). But three of those searches ended with another path or site, and had values up to fourfold, or 1.5 eV, apart.", "In 97 random steps of this kind, searched with one potential, a second search with twice the tries found a path more than 0.1 eV lower, or one with no barrier, in 16, where barriers averaged 0.9 eV. Three slower ones hadn't ended, and neither search can find a mechanism that wasn't among its routes.", "In our DFT code, a finer k-mesh moved barriers and reaction energies by under 0.01 eV on average (under 1%), and by 0.17 eV at most.", "Energies are electronic ones, extrapolated to no smearing, with no zero-point, thermal or entropy terms and no spin–orbit coupling. They hold for this slab and coverage, and the slab's size wasn't varied for this case."], "reacting_bonds": {"site_and_mechanism": "at the grafted Si, with the molecule's proton passed on by an OH bonded to one Si", "bonds_to_form": ["Si112–O119", "H120–O105", "H109–H113"], "bonds_to_break": ["O119–H120", "O105–H109", "Si112–H113"]}, "outcome": "One saddle was found on the path.", "values": [{"quantity": "barrier", "definition": "The energy of the saddle less that of the path's start.", "eV": {"r²SCAN+rVV10": 1.25, "CCSD(T) on a cluster": 1.6, "HSE06-D3(BJ)": 1.35, "rev-vdW-DF2": 1.27, "RPBE": 1.44, "ωB97M-V on a cluster": 1.52}, "agreement": "The slab's 3 methods with dispersion span 0.10 eV, or 8% of r²SCAN+rVV10's value.", "zero_point_term_to_add_eV": {"r²SCAN+rVV10": -0.09}}, {"quantity": "saddle's energy from the gas", "definition": "The energy of the saddle less that of the reactants apart. It's negative where the saddle lies below the gas's level.", "eV": {"r²SCAN+rVV10": 0.54, "CCSD(T) on a cluster": 0.98, "HSE06-D3(BJ)": 0.7, "rev-vdW-DF2": 0.62, "RPBE": 1.17, "ωB97M-V on a cluster": 0.86}, "agreement": "The slab's 3 methods with dispersion agree on the sign, and span 0.16 eV, or 30% of r²SCAN+rVV10's value. RPBE, without dispersion, has the same sign as r²SCAN+rVV10.", "zero_point_term_to_add_eV": {"r²SCAN+rVV10": 0.01}}, {"quantity": "reverse barrier", "definition": "The energy of the saddle less that of the path's end.", "eV": {"r²SCAN+rVV10": 2.07, "CCSD(T) on a cluster": 2.4, "HSE06-D3(BJ)": 2.07, "rev-vdW-DF2": 2.04, "RPBE": 2.22, "ωB97M-V on a cluster": 2.31}, "agreement": "The slab's 3 methods with dispersion span 0.03 eV, or 1% of r²SCAN+rVV10's value.", "zero_point_term_to_add_eV": {"r²SCAN+rVV10": 0.06}}, {"quantity": "adsorption energy", "definition": "The energy of the path's start less that of the reactants apart. It's negative where the gas binds, before it reacts. Only places near the reacting sites were searched.", "eV": {"r²SCAN+rVV10": -0.71, "CCSD(T) on a cluster": -0.63, "HSE06-D3(BJ)": -0.66, "rev-vdW-DF2": -0.65, "RPBE": -0.28, "ωB97M-V on a cluster": -0.65}, "agreement": "The slab's 3 methods with dispersion agree on the sign, and span 0.06 eV, or 8% of r²SCAN+rVV10's value. RPBE, without dispersion, has the same sign as r²SCAN+rVV10.", "zero_point_term_to_add_eV": {"r²SCAN+rVV10": 0.1}}, {"quantity": "reaction energy", "definition": "The energy of the products apart less that of the reactants apart. It's negative where the step releases energy. The surface after was relaxed from this path's end, and may not be in its lowest form.", "eV": {"r²SCAN+rVV10": -1.46, "CCSD(T) on a cluster": -1.35, "HSE06-D3(BJ)": -1.29, "rev-vdW-DF2": -1.35, "RPBE": -1.06, "ωB97M-V on a cluster": -1.37}, "agreement": "The slab's 3 methods with dispersion agree on the sign, and span 0.17 eV, or 12% of r²SCAN+rVV10's value. RPBE, without dispersion, has the same sign as r²SCAN+rVV10.", "zero_point_term_to_add_eV": {"r²SCAN+rVV10": -0.1}}, {"quantity": "reaction energy before anything leaves", "definition": "The energy of the path's end less that of the reactants apart.", "eV": {"r²SCAN+rVV10": -1.53, "CCSD(T) on a cluster": -1.42, "HSE06-D3(BJ)": -1.37, "rev-vdW-DF2": -1.42, "RPBE": -1.05, "ωB97M-V on a cluster": -1.44}, "agreement": "The slab's 3 methods with dispersion agree on the sign, and span 0.16 eV, or 10% of r²SCAN+rVV10's value. RPBE, without dispersion, has the same sign as r²SCAN+rVV10.", "zero_point_term_to_add_eV": {"r²SCAN+rVV10": -0.04}}, {"quantity": "desorption energy of what leaves", "definition": "The energy of the products apart less that of the path's end. It includes the surface's relaxation afterwards, and no barrier to it was searched for.", "eV": {"r²SCAN+rVV10": 0.07, "CCSD(T) on a cluster": 0.08, "HSE06-D3(BJ)": 0.09, "rev-vdW-DF2": 0.06, "RPBE": -0.01, "ωB97M-V on a cluster": 0.08}, "agreement": "The slab's 3 methods with dispersion agree on the sign, and span 0.03 eV.", "zero_point_term_to_add_eV": {"r²SCAN+rVV10": -0.06}}], "rate_constants": {"about": "log₁₀ of rates in s⁻¹ over one saddle at one site, by harmonic transition-state theory. Each takes its method's energies, and r²SCAN+rVV10's quantum vibrations of the atoms that the zero-point terms cover, with those under 50 cm⁻¹ raised to that. The spread is that of the methods with dispersion. It isn't the whole error, since tunnelling, other paths, anharmonic motion and the other atoms' entropy are left out. None is given where a barrier is too low for the theory, or from a molecule that the method binds by under 3kT. They haven't been checked against measurements, and aren't rates of growth or etching.", "tables": [{"of": "From the gas over the saddle. It's for a free site and an ideal gas at 1 Torr, and holds while adsorbed molecules mostly desorb again. None is given where they would mostly fill the site.", "rates": [{"celsius": 100, "log10_per_second": {"r²SCAN+rVV10": -6.6, "CCSD(T) on a cluster": -12.4, "HSE06-D3(BJ)": -8.7, "rev-vdW-DF2": -7.6, "RPBE": -15.0, "ωB97M-V on a cluster": -10.9}, "spread_in_decades": 5.8}, {"celsius": 200, "log10_per_second": {"r²SCAN+rVV10": -5.2, "CCSD(T) on a cluster": -9.9, "HSE06-D3(BJ)": -6.9, "rev-vdW-DF2": -6.1, "RPBE": -11.9, "ωB97M-V on a cluster": -8.7}, "spread_in_decades": 4.7}, {"celsius": 300, "log10_per_second": {"r²SCAN+rVV10": -4.4, "CCSD(T) on a cluster": -8.2, "HSE06-D3(BJ)": -5.8, "rev-vdW-DF2": -5.1, "RPBE": -9.9, "ωB97M-V on a cluster": -7.2}, "spread_in_decades": 3.8}, {"celsius": 400, "log10_per_second": {"r²SCAN+rVV10": -3.8, "CCSD(T) on a cluster": -7.0, "HSE06-D3(BJ)": -4.9, "rev-vdW-DF2": -4.4, "RPBE": -8.4, "ωB97M-V on a cluster": -6.2}, "spread_in_decades": 3.2}]}, {"of": "From the path's start over the saddle. The molecule can desorb instead, so this doesn't rank gases by how readily they react.", "rates": [{"celsius": 100, "log10_per_second": {"r²SCAN+rVV10": -5.0, "CCSD(T) on a cluster": -9.7, "HSE06-D3(BJ)": -6.3, "rev-vdW-DF2": -5.2, "RPBE": -7.5, "ωB97M-V on a cluster": -8.5}, "spread_in_decades": 4.7}, {"celsius": 200, "log10_per_second": {"r²SCAN+rVV10": -1.8, "CCSD(T) on a cluster": -5.6, "HSE06-D3(BJ)": -2.9, "rev-vdW-DF2": -2.0, "RPBE": -3.9, "ωB97M-V on a cluster": -4.6}, "spread_in_decades": 3.8}, {"celsius": 300, "log10_per_second": {"r²SCAN+rVV10": 0.2, "CCSD(T) on a cluster": -2.9, "HSE06-D3(BJ)": -0.7, "rev-vdW-DF2": 0.0, "RPBE": -1.5, "ωB97M-V on a cluster": -2.1}, "spread_in_decades": 3.1}, {"celsius": 400, "log10_per_second": {"r²SCAN+rVV10": 1.6, "CCSD(T) on a cluster": -1.0, "HSE06-D3(BJ)": 0.8, "rev-vdW-DF2": 1.4, "RPBE": 0.2, "ωB97M-V on a cluster": -0.4}, "spread_in_decades": 2.6}]}]}, "notes": ["A separate search over sites and conformers found no product of this equation alone that lies more than 0.05 eV below this path's.", "HSE06-D3(BJ)'s exact exchange is on VASP's coarser grid (PRECFOCK = Fast). "], "states": {"about": "All of these are r²SCAN+rVV10's, unless a key names another method. An atom's number is its place in the cell, and a bonded neighbour is any atom within about 1.3 times the sum of the covalent radii, which at a saddle can be a mere contact. Energies count from the surface before the step, with any arriving gas far away. An imaginary wavenumber is from DFT's curvature along a direction that the optimiser's model gave, so its size is roughly a lower limit. Stiff vibrations are the harmonic ones above 1300 cm⁻¹, of the atoms around the reacting bonds alone. A slab's gap and edges are those of the whole thin slab at its k-points, surface states and underside included, so they aren't the material's own. Where a molecule has no bound empty level, its LUMO is a state of its box. The dipole is the whole cell's, and is positive where its positive end is on top. Bader's charges are from VASP's smooth valence density, in basins that critic2 found, and in tests lay up to 0.23 e from those of our DFT code (about 6% of Si's, and 10% of H's). ", "in_order": [{"state": "the surface before the step", "is": "a minimum", "lengths_Å": {"H109–H113": 2.8, "O105–H109": 0.96, "Si112–H113": 1.48}, "stiff_vibrations_per_cm": [1437, 1439, 2210, 2215, 3017, 3098, 3107, 3810], "bonded_neighbours_Å": {"O105": "H109 0.96, Si82 1.63", "H109": "O105 0.96", "Si112": "H114 1.48, H113 1.48, O98 1.66, C115 1.85", "H113": "Si112 1.48"}, "bader_charges_e": {"O105": -1.46, "H109": 0.67, "Si112": 2.82, "H113": -0.66}, "gap_eV": {"r²SCAN+rVV10": 6.45, "HSE06-D3(BJ)": 7.32}, "band_edges_from_the_vacuum_eV": {"r²SCAN+rVV10": {"highest_filled": -7.92, "lowest_empty": -1.47}, "HSE06-D3(BJ)": {"highest_filled": -8.61, "lowest_empty": -1.29}}, "dipole_e_Å": 0.01}, {"state": "the arriving gas", "is": "a molecule of H₂O", "lengths_Å": {"O119–H120": 0.96}, "stiff_vibrations_per_cm": [1629, 3778, 3882], "bonded_neighbours_Å": {"O119": "H120 0.96, H121 0.96", "H120": "O119 0.96"}, "bader_charges_e": {"O119": -1.25, "H120": 0.62}, "homo_lumo_gap_eV": {"r²SCAN+rVV10": 7.19, "HSE06-D3(BJ)": 7.95}}, {"state": "the path's start", "is": "a minimum", "energy_eV": -0.71, "lengths_Å": {"Si112–O119": 3.23, "H120–O105": 3.2, "H109–H113": 3.04, "O119–H120": 0.96, "O105–H109": 0.99, "Si112–H113": 1.48}, "bonded_neighbours_Å": {"O105": "H109 0.99, Si82 1.61", "H109": "O105 0.99", "Si112": "H113 1.48, H114 1.48, O98 1.66, C115 1.86", "H113": "Si112 1.48", "O119": "H120 0.96, H121 0.97", "H120": "O119 0.96"}, "bader_charges_e": {"O105": -1.5, "H109": 0.69, "Si112": 2.82, "H113": -0.65, "O119": -1.3, "H120": 0.65, "sum over the atoms from the gas": 0.02}, "gap_eV": {"r²SCAN+rVV10": 6.3, "HSE06-D3(BJ)": 7.14}, "dipole_e_Å": 0.14}, {"state": "the saddle", "is": "a saddle", "energy_eV": 0.54, "lengths_Å": {"Si112–O119": 1.78, "H120–O105": 1.43, "H109–H113": 1.04, "O119–H120": 1.06, "O105–H109": 1.18, "Si112–H113": 1.84}, "angles_deg": {"H120–O119–Si112": 116, "H113–Si112–O119": 81, "O119–H120–O105": 157, "H109–O105–H120": 79, "O105–H109–H113": 163, "Si112–H113–H109": 119}, "imaginary_wavenumber_per_cm": 766, "bonded_neighbours_Å": {"O105": "H109 1.18, Si82 1.61", "H109": "O105 1.18", "Si112": "H114 1.50, H113 1.84, O98 1.64, O119 1.78, C115 1.86", "H113": "Si112 1.84", "O119": "H121 0.99, H120 1.06, Si112 1.78", "H120": "O119 1.06"}, "bader_charges_e": {"O105": -1.45, "H109": 0.47, "Si112": 2.94, "H113": -0.53, "O119": -1.45, "H120": 0.69}, "gap_eV": {"r²SCAN+rVV10": 5.23, "HSE06-D3(BJ)": 5.96}, "dipole_e_Å": 0.09}, {"state": "the path's end", "is": "a minimum", "energy_eV": -1.53, "lengths_Å": {"Si112–O119": 1.65, "H120–O105": 0.98, "H109–H113": 0.75, "O119–H120": 1.78, "O105–H109": 2.66, "Si112–H113": 5.52}, "bonded_neighbours_Å": {"O105": "H120 0.98, Si82 1.62", "H109": "H113 0.75", "Si112": "H114 1.48, O98 1.63, O119 1.65, C115 1.84", "H113": "H109 0.75", "O119": "H121 0.97, Si112 1.65", "H120": "O105 0.98"}, "bader_charges_e": {"O105": -1.5, "H109": 0.03, "Si112": 2.98, "H113": -0.02, "O119": -1.47, "H120": 0.69}, "gap_eV": {"r²SCAN+rVV10": 6.47, "HSE06-D3(BJ)": 7.36}, "dipole_e_Å": 0.08}, {"state": "the surface after the step", "is": "a minimum", "lengths_Å": {"Si112–O119": 1.65, "H120–O105": 0.98, "O119–H120": 1.78}, "stiff_vibrations_per_cm": [1434, 1441, 2224, 3027, 3107, 3117, 3381, 3629], "bonded_neighbours_Å": {"O105": "H120 0.98, Si82 1.62", "Si112": "H114 1.48, O98 1.63, O119 1.65, C115 1.84", "O119": "H121 0.97, Si112 1.65", "H120": "O105 0.98"}, "bader_charges_e": {"O105": -1.5, "Si112": 2.98, "O119": -1.48, "H120": 0.69}, "gap_eV": {"r²SCAN+rVV10": 6.42, "HSE06-D3(BJ)": 7.3}, "band_edges_from_the_vacuum_eV": {"r²SCAN+rVV10": {"highest_filled": -7.84, "lowest_empty": -1.41}, "HSE06-D3(BJ)": {"highest_filled": -8.54, "lowest_empty": -1.24}}, "dipole_e_Å": 0.03}, {"state": "the leaving gas", "is": "a molecule of H₂", "lengths_Å": {"H109–H113": 0.74}, "stiff_vibrations_per_cm": [4380], "bonded_neighbours_Å": {"H109": "H113 0.74", "H113": "H109 0.74"}, "bader_charges_e": {"H109": 0.02, "H113": -0.02}, "homo_lumo_gap_eV": {"r²SCAN+rVV10": 10.85, "HSE06-D3(BJ)": 11.46}}]}, "structures": {"about": "Positions in Å of the reacting groups and the atoms that hold them, with the vacuum along +z. The slab is periodic in its plane, so two bonded atoms may be printed a cell apart. The minima and saddles are r²SCAN+rVV10's.", "the path's start": "Si82 3.37 2.77 12.80; O98 3.30 -1.48 13.88; O105 3.01 2.11 14.22; H109 3.67 1.53 14.67; Si112 2.78 -1.87 15.40; H113 2.05 -0.70 15.94; H114 3.98 -2.14 16.23; C115 1.69 -3.38 15.36; O119 4.84 0.60 15.48; H120 5.44 1.11 16.04; H121 5.41 -0.04 15.03", "the saddle": "Si82 3.46 2.76 12.83; O98 3.04 -1.56 13.83; O105 3.40 2.10 14.30; H109 2.67 1.22 14.59; Si112 3.43 -1.07 15.34; H113 2.29 0.33 14.99; H114 4.54 -2.04 15.65; C115 2.26 -1.33 16.76; O119 4.62 0.25 15.33; H120 4.32 1.15 14.86; H121 5.51 -0.08 15.04", "the path's end": "Si82 3.39 2.76 12.80; O98 3.19 -1.51 13.84; O105 3.05 2.13 14.25; H109 1.42 3.49 15.85; Si112 3.55 -1.18 15.40; H113 0.79 3.52 16.26; H114 4.29 -2.34 15.96; C115 2.01 -0.76 16.30; O119 4.53 0.15 15.44; H120 3.69 1.52 14.69; H121 5.44 -0.04 15.15"}, "run_times": ["search for the lowest product with the learned potential PET-MAD and D3(BJ), 2 runs (120 to 121 atoms): 594 to 905 s each on 16 vCPUs (AMD EPYC).", "first guesses at the step's saddles with the learned potential PET-MAD and D3(BJ), 2 runs (120 to 121 atoms): 392 to 755 s each on 16 vCPUs (AMD EPYC).", "relaxations with a learned potential, and not DFT, 3 runs (118 to 121 atoms): 23 to 56 s each on one shared H100.", "checks of the proposed structures with the learned potential PET-MAD and D3(BJ), 3 runs (120 to 121 atoms): 45 to 102 s each on 8 vCPUs (AMD EPYC, Intel Xeon).", "search for the step's paths with the learned potential PET-MAD and D3(BJ) (121 atoms): 4,102 s on 16 vCPUs (AMD EPYC).", "searches for saddles and their ends with a learned potential, and not DFT, 3 runs (121 atoms): 40 to 253 s each on one shared H100.", "single points of a molecule or a capped cluster in HSE06-D3(BJ), ωB97M-V, r²SCAN+rVV10, in a triple-zeta basis, in PySCF, 7 runs (2 to 18 atoms): 7 to 130 s each on 8 vCPUs (AMD EPYC).", "CCSD(T) of a molecule or a capped cluster in a triple-zeta basis, with MP2 in a quadruple-zeta one, in PySCF, 7 runs (2 to 18 atoms): 5 to 283 s each on 8 vCPUs (AMD EPYC)."]}